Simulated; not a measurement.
{"formula": "BiSb3O9", "space_group": "P2_1/m", "property": "point defect", "of": {"defect": "interstitial H"}, "method": {"name": "DD-RSH-CAM supercell at one k-point, with the atoms held where r²SCAN left them after a search in PBEsol, and corrected for its size", "program": "Our DFT code for the hybrid's energies, with VASP 6.6.1 for the search and the defect's orbitals, our DFT code for the band gap and the permittivities, and pydefect 0.10.1 for the correction", "known_error": "This sort of defect wasn't checked systematically, but donors' levels deeper than 0.1 eV were 0.4 eV from measured ones on average, and anion vacancies' 0.2 eV. Those checks against measurement, and any on this hybrid's levels in the notes, took its energies from VASP, and weren't repeated with our DFT code's, which are used here."}, "notes": ["Charges from +1 to −1 were calculated, in a supercell of 104 atoms whose images lie 11.0 Å apart. There, at one mean-value k-point, away from Γ, VASP relaxed eleven defect structures with PBEsol, and then, with r²SCAN, the best at each charge that the defect held. A relaxation stops, often at its first step in the second functional, once it is predicted to gain under 4 meV more in the first or 8 meV in the second, and that gain is counted. One that runs out of steps may have up to 50 meV left. The size correction (after Kumagai and Oba) uses a static permittivity of 15 to 25 by axis.", "Only its likeliest places were calculated, so a lower one may have been missed. Only the nearest neighbours are listed, so longer bonds may be left out."], "caution": "Some of these results are doubtful; see the notes after them.", "values": {"host_band_gap_eV": 4.76, "stable_charges": [1, 0], "further_charges_may_be_stable": true, "transition_levels": [{"charges": "+1/0", "above_valence_band_eV": 4.72, "below_conduction_band_eV": 0.04, "kind": "shallow donor"}]}, "structure": {"cell": {"a": 5.456, "b": 7.516, "c": 8.077, "beta": 93.85}, "sites": [["Bi", "2e", 0.0461, 0.25, 0.4316], ["Sb", "2a", 0, 0, 0], ["Sb", "4f", 0.4704, 0.0052, 0.6993], ["O", "2e", 0.1052, 0.25, 0.9909], ["O", "2e", 0.3519, 0.25, 0.6628], ["O", "2e", 0.4204, 0.25, 0.3072], ["O", "4f", 0.1514, 0.5555, 0.7826], ["O", "4f", 0.272, 0.5352, 0.4717], ["O", "4f", 0.3161, 0.5615, 0.1155]], "relaxed_in": "r²SCAN", "starting_structure": "a calculated one from the Alexandria database"}, "ground_state": {"method": "r²SCAN", "program": "our DFT code", "energy_above_hull_meV_per_atom": 2, "magnetic_order": "none"}, "notes_on_the_results": {"notes": ["VASP then ran DD-RSH-CAM on three of the defect's structures and on the perfect cell, with the atoms held. Those are the states that were stable in r²SCAN or might become so, and the hybrid hasn't tested any other charge. The valence-band top is the perfect cell's highest level, moved by r²SCAN's step from its k-point to the true top, and the gap of 4.8 eV is DD-RSH-CAM's by our DFT code. These values leave out spin–orbit coupling, which narrows the ground state's gap by 0.05 eV. DD-RSH-CAM's share of exact exchange falls from 100% at short range to 22% at long range, which is the inverse of the crystal's electronic permittivity, and is half way between at 0.3 Å. Our DFT code then ran each of VASP's DD-RSH-CAM supercells again, with its own PAW files, starting from VASP's spins, and sought no other spin. The hybrid's energies and forces, the potentials for its size corrections and the perfect cell's levels are all our DFT code's. VASP's runs give only the shapes and heights of the defect's orbitals, which decide whether a state counts, and the atoms' shares of the spin.", "As the Fermi level rises through the gap, the defect's charge goes from +1 to 0. (+1/0) is shallow: no deeper state of its electron was found, and a hydrogen-like model with a calculated band mass of 1.2 free-electron masses binds it by roughly 0.042 eV. No negative state was found to be stable in the gap (but no starting structure put a second electron into the first one's distortion).", "Counting from the valence-band top, the study from r²SCAN's energies, in HSE06's gap of 3.7 eV, has (+1/0) at 3.42 eV. That puts (+1/0) 0.26 eV below HSE06's conduction-band bottom. That study's energy at a charge of 0 isn't plain r²SCAN's, whose self-interaction tends to spread a carrier. The trapped electron's energy is taken from its orbital, as calculated in the same structure without that carrier. Not all of that study's levels are settled.", "At a charge of +1, it has 1 O at 1.00 Å.", "A shallow level's depth isn't the hybrid's own, since the model takes its mass and permittivity from the study in r²SCAN. In our tests on nine oxides of Zn, Cd or main-group metals, DD-RSH-CAM's gap was always wider than the measured one, by 0.7 eV on average. So this gap may be too wide, and levels may lie nearer one edge or both than is given.", "The remaining notes are on the crystal's structure and ground state.", "Without spin–orbit coupling, a wide gap in r²SCAN of an oxide of Bi is typically within about 10% of the measured edge of absorption."]}, "run_times": {"this_property": ["Our DFT code, r²SCAN DFPT permittivity and Born charges with their ground state (26 atoms, 48 k-points, further k-points of its own for the field's response): 24 s on 16 vCPUs (AMD EPYC).", "Our DFT code, RPA@r²SCAN dielectric matrix at one q-point with its ground state (26 atoms, 2 k-points, 1,379 empty bands, 150 eV screening cutoff): 48 s on 16 vCPUs (AMD EPYC).", "Our DFT code, DD-RSH-CAM single point (26 atoms, 36 k-points): 2.5 min on 16 vCPUs (AMD EPYC).", "Our DFT code, DD-RSH-CAM's screened stand-in single point with band energies (26 atoms, 36 k-points, bands at 3 k-points): 3.6 min on 16 vCPUs (AMD EPYC).", "Our DFT code, HSE06 single point with band energies (26 atoms, 36 k-points, bands at 3 k-points): 3.5 min on 16 vCPUs (AMD EPYC).", "Our DFT code, r²SCAN single point with band energies (26 atoms, 72 k-points, bands at 4 k-points): 11 s on 16 vCPUs (AMD EPYC).", "Our DFT code, r²SCAN DFPT Γ-point phonons, permittivity and Born charges with their ground state (26 atoms, 48 k-points, further k-points of its own for the field's response): 89 s on 16 vCPUs (AMD EPYC).", "pydefect, finite-size charge corrections, 19 runs: 2 to 4 s each on 4 vCPUs, summing to 58 s.", "Our DFT code, DD-RSH-CAM single point of a supercell, 4 runs (1 k-point): from 11 min (105 atoms) to 45 min (105 atoms, spin-polarised) on 4 vCPUs (Intel Xeon), summing to 1.8 h.", "Its runs, timed or not, include those on the perfect crystal, and the semilocal search for the defect's structures."]}}